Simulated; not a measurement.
{"formula": "AuAlO2", "space_group": "P6_3/mmc", "property": "surface energy and band edges", "of": {"face": "(1 0 -1 1)", "terminations": ["O, with Au (out of AuO) at 0.42 Å and Al at 0.63 Å beneath it as cut", "O (out of AuO), with Al at 1.01 Å beneath it as cut"]}, "method": {"name": "r²SCAN on a slab, with HSE06 for the band edges that are marked so", "program": "dft", "known_error": "In our tests on ten faces, ionisation energies were on average 0.4 eV off in HSE06 and 0.8 in r²SCAN, and up to 1.1 and 1.7 too low (MgO), and seven faces' affinities 0.3 and 0.4 eV off on average, and up to 0.9 and 1.2; the surface energy is untested."}, "notes": ["The band edges given are the crystal's own.", "The surface stress is rough: in our test on one face of a metal, it went from 0.8 to 1.9 N/m with the mesh and the thickness.", "The cut isn't flat, but goes round some atoms.", "The slab's two sides differ, so its energy and stress are their means, and any pair of numbers is in the order of the terminations.", "The slab is bare and stoichiometric. A learned potential (PET-OMat) chose its cut and starting positions, from which r²SCAN relaxed it, with its middle held. A reconstruction may have been missed.", "The values leave out spin–orbit coupling."], "caution": "Some of these results are doubtful; see the notes after them.", "structure": {"cell": {"a": 2.9, "c": 12.225}, "sites": [["Au", "2c", "1/3", "2/3", 0.25], ["Al", "2a", 0, 0, 0], ["O", "4f", "1/3", "2/3", 0.0771]], "relaxed_in": "r²SCAN", "starting_structure": "a calculated one from the Materials Project", "slab": {"atoms": 64, "thickness_A": 19.7, "surface_cell": {"a": 2.9, "b": 12.56, "gamma": 83.4}}}, "values": {"mean_surface_energy_J_per_m2": 1.36, "ionisation_energy_eV": [5.68, 6.7], "electron_affinity_eV": [4.7, 5.71], "ionisation_energy_hse06_eV": [5.84, 7.21], "electron_affinity_hse06_eV": [4.07, 5.44], "work_function_eV": [5.63, 6.65], "mean_tensile_surface_stress_averaged_over_directions_N_per_m": 3.0, "outer_atoms_move_out_from_slab_middle_A": [{"O": -0.14}, {"O": -0.04}]}, "ground_state": {"method": "r²SCAN", "program": "dft", "energy_above_hull_meV_per_atom": 15, "magnetic_order": "none"}, "notes_on_the_results": {"notes": ["The slab has no gap, because its faces have states of their own or charge passes between them. Moments or a larger reconstruction could open a gap and lower the energy.", "HSE06 was run on a mesh that is coarse for a slab with no gap, so its band edges are less sure.", "The cut breaks 11.1 Al–O (1.92 Å) and 2.8 Au–O (2.11 Å) bonds per nm², besides 11.1 Au–Au (2.90 Å) contacts, for the two new faces together.", "The remaining notes are on the crystal's structure and ground state.", "In our tests on compounds of Rh, Ir, Pd, Pt or Au with oxygen or a halogen, so narrow a gap in r²SCAN was typically 45 to 65% narrower than HSE06's, which may itself be too wide."]}, "run_times": {"this_property": ["The learned potential PET-OMat, first guess at the structure, which DFT may not use (8 atoms): 7 s on 4 vCPUs (Intel Xeon).", "The learned potential PET-OMat, screening and relaxations of candidate slabs, 4 runs (at most 128 atoms): from 24 s (1 face) to 6.2 min (13 faces) on 16 vCPUs, summing to 9.8 min.", "r²SCAN relaxation in a fixed cell (40 atoms, 12 k-points, cell with vacuum, 5 steps): 84 s on 4 vCPUs (Intel Xeon Platinum 8259CL).", "r²SCAN relaxation in a fixed cell, 4 runs (cell with vacuum): from 25 s (56 atoms, 16 k-points, 4 steps) to 2.2 min (64 atoms, 39 k-points, 6 steps) on 16 vCPUs (AMD EPYC), summing to 4.5 min.", "r²SCAN single point, 10 runs: from 6 s (8 atoms, 98 k-points) to 1.7 min (8 atoms, 2,565 k-points) on 4 vCPUs, summing to 5.3 min.", "r²SCAN single point, 9 runs (cell with vacuum): from 13 s (16 atoms, 361 k-points) to 3.0 min (64 atoms, 95 k-points) on 16 vCPUs (AMD EPYC), summing to 11 min.", "r²SCAN single point with band energies (56 atoms, 30 k-points, bands at 27 k-points, cell with vacuum): 38 s on 16 vCPUs (AMD EPYC).", "r²SCAN single point with band energies, 2 runs (8 atoms, bands at 1 k-point): 6 s (243 k-points) and 6 s (98 k-points) on 4 vCPUs (AMD EPYC).", "HSE06 single point with band energies (8 atoms, 243 k-points, bands at 2 k-points): 13 s on 16 vCPUs (AMD EPYC).", "HSE06 single point, 2 runs (40 atoms, cell with vacuum): 71 s (12 k-points) and 2.1 min (14 k-points) on 16 vCPUs (AMD EPYC).", "Together these used 8.4 vCPU-hours.", "These runs were for 4 cuts of its faces together."]}}